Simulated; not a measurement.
{"what": "The passage of one Ga atom through monolayer 1H-MoS₂ with three empty S columns about one ring.", "series": ["Metals through monolayer 1H-MoS₂ with three empty S columns about one ring (the metal changes)", "Ga through openings in monolayer 1H-MoS₂ (the opening changes)"], "method": "Plane-wave PAW DFT in our DFT code, with a smooth cutoff about 450 eV, Gaussian smearing of 0.01 eV, a dipole correction and a search for lower electronic states at each minimum and top. Structures, and every value that names no other method, are from r²SCAN+rVV10 on Γ alone, at its own lattice constant. The values of HSE06+rVV10, rev-vdW-DF2, RPBE are single points at those structures, and not their own minima or saddles. HSE06's rVV10 has our DFT code's own fitted damping. RPBE has no dispersion. Each value under energies includes the change that r²SCAN+rVV10 gave on a Γ-centred 3×3 k-mesh. The periodic cell is neutral, with one guest, and the sheet free-standing, with no substrate, metal film or field. Energies are static, with no zero-point or thermal terms, and with collinear spin and no spin–orbit coupling.", "search": "The learned potential PET-MAD-S 1.6 proposed the structures: it dropped the atom on up to ten spots of each face (or of one, where they're alike) and put it at 16 random places in the sheet, all within 2.4 Å of the defect's middle, and relaxed 10 ways through, of which 2 had their minima relaxed in DFT. The minima and tops given here were then relaxed in r²SCAN+rVV10, with every atom free and the cell fixed, the tops by a climbing elastic band. The atom was also dropped into the widest channel in r²SCAN+rVV10 itself. The path is the lowest over all those hops, which may be joined through copies by symmetry. Hops that looked far lower than the highest weren't climbed. No path was tried on which the atom stays behind in place of one of the sheet's, so a lower route may exist. The landings and the path were chosen on the coarser k-mesh. In choosing the deepest minimum, one more within 0.15 eV of the lowest was also compared on the finer one.", "lab_check": "The barriers are unchecked, as we found no measured one for a metal's passage through a known opening. Against related measurements, mostly on supported sheets or bulk crystals, r²SCAN+rVV10 missed two of our marks. Taking a top under the free atom's energy plus 0.3 eV as passable, it gave 4 of 5 reported outcomes (3 of them inferred with DFT's help), but not the only one that was blocked, Au at bilayer silica. For K on graphene it gave a binding 46% (0.46 eV) stronger, and a height just over 7% lower, than those on graphite, against marks of 25% and 7%. It met our marks on 6 bond lengths in graphene's holes (1.2% off on average; 4 are EXAFS fits of N-doped carbon powders) and on adatoms' sites and magnetism (5 of 6 right, but not Co's site).", "known_errors": "The search can miss a lower path or minimum. A second one, with other random starts and twice the effort, moved 5 of 58 random cases' barriers by over 0.1 eV: one down by 0.4 eV (53%), and four up by 8 to 14%. Another learned potential led DFT to a barrier over 0.1 eV lower in 2 of 27 (by 4 to 5%), and to such a deeper minimum in 1 of 28 (by 7% of its binding). Cells about twice as large moved 10 barriers by 0.05 eV on average (1.5% of their mean, but 45% of the smallest), and their binding energies by up to 7%, though the cases that depend most on the k-mesh weren't among them. In 4 cases VASP, on the same structures, differed by up to 0.02 eV in the barrier (at most 8%) and up to 0.13 eV in the binding energy (29% of that one).", "definitions": "A minimum counts if the guest has pulled none of the sheet's atoms from its place and lies within 3.2 Å of the defect's axis, or else only where no other was found. A landing is the lowest such one that an atom dropped from that side relaxed into, which can lie within the sheet, or at which the proposed paths stopped at over 2.1 Å from the middle on that side, if the way from there has the same top. A barrier is the path's top over that landing, so it leaves out the energy to get away again afterwards. The binding energy is the free atom's and the empty sheet's, less that of the deepest minimum that counts, which needn't lie on the path. A height is over the sheet's middle plane, as that lies about the atom. The solid metal is α-Ga.", "empty_sheet": {"cell": "Mo27S48", "unstrained_lattice_constant_A": 3.172, "faces_are_alike": true, "widest_straight_channel_radius_to_the_nuclei_A": 1.84, "cell_moment_muB": {"r²SCAN+rVV10": 2.0, "HSE06+rVV10": 2.0, "rev-vdW-DF2": 0.0, "RPBE": 2.0}, "highest_filled_and_lowest_empty_level_from_the_upper_vacuum_eV": {"r²SCAN+rVV10": [-5.76, -5.4], "HSE06+rVV10": [-6.04, -5.14]}, "about": "This is the lowest form that was found from starts near the plain cut. One whose atoms have hopped to other sites could be lower.", "largest_move_as_the_opening_relaxed_A": 0.34}, "free_atom_moment_muB": {"r²SCAN+rVV10": 1.0, "HSE06+rVV10": 1.0, "rev-vdW-DF2": 1.0, "RPBE": 1.0}, "outcome": "In r²SCAN+rVV10 the opening holds the atom 2.2 eV more tightly than the perfect sheet does, so getting away costs more than passing.", "energies": {"barrier_from_above_eV": {"r²SCAN+rVV10": 0.91, "HSE06+rVV10": 0.71, "rev-vdW-DF2": 1.11, "RPBE": 1.51}, "binding_energy_eV": {"r²SCAN+rVV10": 3.62, "HSE06+rVV10": 3.79, "rev-vdW-DF2": 3.43, "RPBE": 2.63}, "top_over_the_free_atom_eV": {"r²SCAN+rVV10": -2.7, "HSE06+rVV10": -2.88, "rev-vdW-DF2": -2.45, "RPBE": -1.44}, "top_over_the_deepest_minimum_eV": {"r²SCAN+rVV10": 0.92, "HSE06+rVV10": 0.91, "rev-vdW-DF2": 0.98, "RPBE": 1.19}, "deepest_minimum_over_the_solid_metal_eV": {"r²SCAN+rVV10": -0.58}, "top_over_the_solid_metal_eV": {"r²SCAN+rVV10": 0.33}, "deepest_minimum_over_an_adatom_on_the_perfect_sheet_eV": {"r²SCAN+rVV10": -2.2, "HSE06+rVV10": -2.28, "rev-vdW-DF2": -2.12, "RPBE": -1.87}, "top_over_an_adatom_on_the_perfect_sheet_eV": {"r²SCAN+rVV10": -1.28, "HSE06+rVV10": -1.37, "rev-vdW-DF2": -1.14, "RPBE": -0.69}}, "agreement": {"barrier_from_above": "The 4 functionals span 0.80 eV (88% of r²SCAN+rVV10's value), and agree on the sign.", "binding_energy": "The 4 functionals span 1.16 eV (32% of r²SCAN+rVV10's value), and agree on the sign.", "top_over_the_free_atom": "The 4 functionals span 1.44 eV (53% of r²SCAN+rVV10's value), and agree on the sign."}, "rates": {"about": "log₁₀ of the passages a second of an atom at the upper landing, by Arrhenius's law with an assumed, and not calculated, attempt frequency of 10¹³ per second. It leaves out getting away on the far side, and the atom's leaving by easier ways.", "at_100_C": {"r²SCAN+rVV10": 0.7, "HSE06+rVV10": 3.4, "rev-vdW-DF2": -2.0, "RPBE": -7.4, "spread_in_decades": 10.8}, "at_400_C": {"r²SCAN+rVV10": 6.2, "HSE06+rVV10": 7.7, "rev-vdW-DF2": 4.7, "RPBE": 1.7, "spread_in_decades": 6.0}}, "landing_from_above": {"height_A": 2.14, "nearest_neighbours_A": {"Mo": [2.62, 2.75, 2.75]}, "guest_hirshfeld_moment_muB": 0.47, "guest_bader_charge_e": 0.14, "largest_move_of_a_sheet_atom_A": 0.24, "cell_moment_muB": {"r²SCAN+rVV10": 1.0, "HSE06+rVV10": 1.0, "rev-vdW-DF2": 1.0, "RPBE": 1.0}, "highest_filled_and_lowest_empty_level_from_the_upper_vacuum_eV": {"r²SCAN+rVV10": [-5.67, -5.06], "HSE06+rVV10": [-5.86, -4.91]}}, "deepest_minimum": {"height_A": 1.34, "nearest_neighbours_A": {"Mo": [2.52, 2.52, 2.56]}, "guest_hirshfeld_moment_muB": 0.02, "guest_bader_charge_e": 0.11, "sheet_bonds_opened": ["Mo–Mo from 2.81 to 3.46 Å", "Mo–Mo from 2.84 to 3.83 Å"], "largest_move_of_a_sheet_atom_A": 0.74, "cell_moment_muB": {"r²SCAN+rVV10": 1.0, "HSE06+rVV10": 1.0, "rev-vdW-DF2": 1.0, "RPBE": 1.0}, "highest_filled_and_lowest_empty_level_from_the_upper_vacuum_eV": {"r²SCAN+rVV10": [-5.84, -5.52], "HSE06+rVV10": [-6.15, -5.48]}}, "top_of_the_path": {"height_A": -0.0, "nearest_neighbours_A": {"Mo": [2.35, 2.38, 2.4]}, "guest_hirshfeld_moment_muB": 0.02, "guest_bader_charge_e": -0.12, "sheet_bonds_opened": ["Mo–Mo from 2.81 to 3.95 Å", "Mo–Mo from 2.84 to 4.36 Å"], "largest_move_of_a_sheet_atom_A": 1.12, "cell_moment_muB": {"r²SCAN+rVV10": 1.0, "HSE06+rVV10": 1.0, "rev-vdW-DF2": 1.0, "RPBE": 1.0}, "highest_filled_and_lowest_empty_level_from_the_upper_vacuum_eV": {"r²SCAN+rVV10": [-5.9, -5.36], "HSE06+rVV10": [-6.18, -5.3]}, "energy_of_bending_the_sheet_alone_eV": 1.51}, "path": {"about": "From above to below, in r²SCAN+rVV10, without the finer mesh. Energies count from the landing from above, and the images' include the smearing's entropy.", "steps": [{"minimum_eV": 0.0, "height_A": 2.14, "nearest_neighbours_A": {"Mo": [2.62, 2.75, 2.75]}}, {"hop": "climbed", "top_eV": 0.27, "images_height_A": [2.14, 1.86, 1.74, 1.53, 1.34], "images_eV": [0.0, 0.27, 0.11, 0.1, -0.04], "images_cell_moment_muB": [1.0, 3.0, 1.0, 1.0, 1.0]}, {"minimum_eV": -0.04, "height_A": 1.34, "nearest_neighbours_A": {"Mo": [2.52, 2.52, 2.56]}}, {"hop": "climbed", "top_eV": 0.91, "images_height_A": [1.34, 0.83, -0.0, -0.53, -1.12, -1.34], "images_eV": [-0.04, 0.38, 0.91, 0.68, 0.1, -0.04], "images_cell_moment_muB": [1.0, 1.0, 1.0, 1.0, 1.0, 1.0]}, {"minimum_eV": -0.04, "height_A": -1.34, "nearest_neighbours_A": {"Mo": [2.52, 2.52, 2.56]}}, {"hop": "a copy of another by symmetry", "top_eV": 0.27, "images_height_A": [-1.34, -1.53, -1.74, -1.86, -2.14], "images_eV": [-0.04, 0.1, 0.11, 0.27, 0.0], "images_cell_moment_muB": [1.0, 1.0, 1.0, 3.0, 1.0]}, {"minimum_eV": 0.0, "height_A": -2.14, "nearest_neighbours_A": {"Mo": [2.62, 2.75, 2.75]}}], "crosses_this_far_from_the_axis_A": 1.6}, "structures": {"about": "Cartesian positions in Å, from r²SCAN+rVV10, of the guest and of 24 of the sheet's atoms about its way.", "cell": [[14.276, 8.242, 0.0], [-14.276, 8.242, 0.0], [0.0, 0.0, 17.0]], "empty": ["Mo 3.05 1.74 0.00", "S -3.13 3.54 1.55", "S -3.13 3.54 -1.55", "Mo 0.00 1.65 0.00", "Mo -1.56 4.42 0.00", "S 0.00 3.32 1.59", "S 0.00 3.32 -1.59", "Mo 1.56 4.42 0.00", "S 3.13 3.54 1.55", "S 3.13 3.54 -1.55", "Mo -3.07 -3.56 0.00", "S -1.51 -4.49 1.54", "S -1.51 -4.49 -1.54", "Mo 0.00 -3.51 0.00", "Mo -1.57 -0.68 0.00", "Mo 1.57 -0.68 0.00", "S 2.95 -1.66 1.58", "S 2.95 -1.66 -1.58", "Mo -4.66 -0.88 0.00", "S -2.95 -1.66 1.58", "S -2.95 -1.66 -1.58", "S -4.67 0.93 1.55", "S -4.67 0.93 -1.55", "Mo -3.05 1.74 0.00"], "landing_from_above": ["Ga -0.15 -0.08 2.15", "Mo 3.09 1.78 0.00", "S -3.12 3.52 1.53", "S -3.12 3.52 -1.53", "Mo 0.23 1.58 0.00", "Mo -1.54 4.41 0.00", "S 0.04 3.34 1.57", "S 0.03 3.33 -1.57", "Mo 1.58 4.44 0.00", "S 3.16 3.58 1.55", "S 3.15 3.57 -1.56", "Mo -3.11 -3.59 0.00", "S -1.53 -4.49 1.55", "S -1.53 -4.49 -1.55", "Mo -0.06 -3.48 0.00", "Mo -1.50 -0.86 0.05", "Mo 1.49 -0.59 0.00", "S 2.91 -1.63 1.57", "S 2.90 -1.64 -1.57", "Mo -4.67 -0.90 0.00", "S -3.01 -1.74 1.60", "S -2.96 -1.71 -1.55", "S -4.66 0.92 1.55", "S -4.65 0.92 -1.55", "Mo -3.04 1.69 0.00"], "deepest_minimum": ["Ga -1.39 0.80 1.34", "Mo 3.06 1.88 0.00", "S -3.18 3.64 1.57", "S -3.17 3.66 -1.56", "Mo 0.54 1.68 -0.01", "Mo -1.55 4.42 0.01", "S 0.13 3.42 1.57", "S 0.08 3.38 -1.56", "Mo 1.62 4.53 -0.02", "S 3.18 3.65 1.56", "S 3.18 3.64 -1.58", "Mo -3.12 -3.67 -0.02", "S -1.58 -4.58 1.56", "S -1.56 -4.58 -1.58", "Mo -0.11 -3.59 0.00", "Mo -1.18 -1.32 -0.02", "Mo 1.44 -0.82 0.01", "S 2.93 -1.69 1.59", "S 2.92 -1.68 -1.56", "Mo -4.61 -0.87 0.01", "S -2.89 -1.82 1.56", "S -2.89 -1.76 -1.57", "S -4.74 0.93 1.57", "S -4.76 0.92 -1.57", "Mo -3.27 1.89 0.00"], "top_of_the_path": ["Ga -1.44 0.62 0.00", "Mo 3.13 1.89 0.00", "S -3.20 3.71 1.59", "S -3.20 3.71 -1.59", "Mo 0.61 1.87 0.00", "Mo -1.57 4.45 0.00", "S 0.12 3.49 1.58", "S 0.12 3.49 -1.58", "Mo 1.66 4.59 0.00", "S 3.22 3.68 1.57", "S 3.22 3.68 -1.57", "Mo -3.15 -3.78 0.00", "S -1.64 -4.72 1.61", "S -1.64 -4.72 -1.61", "Mo -0.18 -3.82 0.00", "Mo -1.09 -1.70 0.00", "Mo 1.54 -0.60 0.00", "S 2.90 -1.63 1.57", "S 2.90 -1.63 -1.57", "Mo -4.55 -0.85 0.00", "S -2.84 -1.90 1.56", "S -2.84 -1.90 -1.56", "S -4.76 0.94 1.58", "S -4.76 0.94 -1.58", "Mo -3.38 2.01 0.00"]}, "run_times": ["relaxation with r²SCAN+rVV10 in our DFT code (3 atoms): 6 s on 8 vCPUs (AMD EPYC).", "starting structures, relaxed by the learned potential PET-MAD-S 1.6 (75 atoms): 55 s on 4 vCPUs (AMD EPYC).", "r²SCAN+rVV10 relaxations in our DFT code, with searches for lower electronic states, 23 runs (75 to 76 atoms): 184 to 2,123 s each on 16 vCPUs (AMD EPYC, AMD EPYC 9755, Intel Xeon).", "a search for resting places and paths, by the learned potential PET-MAD-S 1.6 (76 atoms): 1,362 s on 8 vCPUs (AMD EPYC).", "r²SCAN+rVV10 climbing elastic band in our DFT code, with a search for lower electronic states at its top, 3 runs (76 atoms): 537 to 2,386 s each on 16 vCPUs (AMD EPYC, Intel Xeon).", "single points in our DFT code, with searches for lower electronic states, by r²SCAN+rVV10, rev-vdW-DF2, RPBE, 6 runs (1 to 76 atoms): 396 to 1,177 s each on 16 vCPUs (AMD EPYC, AMD EPYC 9755, Intel Xeon 6975P-C).", "HSE06+rVV10 single point in our DFT code, started from r²SCAN+rVV10's, with searches for lower electronic states, 3 runs (76 atoms): 44 to 59 s each on one H100.", "single points in our DFT code, with searches for lower electronic states, by r²SCAN+rVV10 (75 atoms): 377 s on 16 vCPUs (AMD EPYC 9755).", "HSE06+rVV10 single point in our DFT code, started from r²SCAN+rVV10's, with searches for lower electronic states, 2 runs (1 to 75 atoms): 32 to 61 s each on one H200.", "r²SCAN+rVV10 relaxation of the solid metal in our DFT code (4 atoms): 25 s on 8 vCPUs (AMD EPYC)."]}